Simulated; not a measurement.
{"formula": "C16H40Br6Mg4O5", "space_group": "I-4", "property": "relaxed structure and formation energy", "method": {"name": "r²SCAN+rVV10", "program": "dft", "known_error": "On molecular and organic crystals with hydrogen in our tests, none with a Hubbard U, it put 14 formation energies 0.1 eV per atom below their measured enthalpies, and made volumes 5% too small, on average. Its competing phases and elements may have used any of our builds. Put on one zero, their energies agreed within 0.13 meV per atom in nine of ten, but about one magnetic run in fifty ended in another state."}, "notes": ["The hull is built from a list of measured and predicted phases of these elements, in the same method. Most of those were relaxed by a learned potential and then loosely by DFT, which in a few left the potential's cell as it was.", "The formation energy leaves out zero-point energy, which matters with so much hydrogen.", "The cohesive energy is relative to free atoms, and not to free molecules.", "An organic compound can lie far above the hull and still keep, since its bonds change only over high barriers.", "The groups are judged by their atoms' distances, and leave out bonds to metals.", "A label such as H1 counts that element's sites, in the structure's order.", "Our list of phases has no other structure of this formula, so none was compared.", "In a crystal of molecules, the gap in r²SCAN+rVV10 was typically 35 to 45% narrower than by G₀W₀ in our tests."], "values": {"formation_energy_eV_per_atom": -0.543, "energy_above_hull_meV_per_atom": 104, "cohesive_energy_eV_per_atom": 4.02, "band_gap_eV": 5.66, "gap_is_direct": true, "least_direct_gap_eV": 5.66, "density_g_per_cm3": 1.89, "volume_Å3_per_atom": 11.01, "magnetic_order": "none", "covalent_groups_of_non_metals_per_formula_unit": {"C4H10O": 4}, "dimensions_of_bonding": 0, "is_polar": false, "nearest_neighbours_Å": {"H–C": 1.09, "C–O": 1.45, "Mg–O": 1.96, "Mg–Br": 2.59}, "neighbours": {"Mg": "2 O at 1.96 and 2.07 Å (175° apart) and 3 Br (1 at 2.59, 1 at 2.62 and 1 at 2.63 Å) [MgO₂Br₃ trigonal bipyramid]", "H1, H2, H3, H4, H5, H6, H7, H8, H9 and H10": "1 C at 1.09 Å", "C1 and C4": "3 H at 1.09 Å and 1 C at 1.51 Å", "C2 and C3": "2 H at 1.09 Å (108 to 109° apart), 1 O at 1.45 Å and 1 C at 1.51 Å (O–C–C 111 to 112°)", "O1": "4 Mg at 1.96 Å", "O2": "2 C at 1.45 Å (113° apart) and 1 Mg at 2.07 Å", "Br1 and Br2": "2 Mg at 2.59 to 2.63 Å (75 to 76° apart)"}, "shortest_distances_of_other_pairs_Å": {"Mg–Mg": 3.18}, "lowest_mixture_of_other_formulas": [{"formula": "CH4", "space_group": "I-43m", "share_of_atoms": 0.563, "formation_energy_eV_per_atom": -0.258, "structure_is_from": "the Materials Project"}, {"formula": "MgBr2·2H2O", "space_group": "C2/m", "share_of_atoms": 0.127, "formation_energy_eV_per_atom": -1.341, "structure_is_from": "OQMD"}, {"formula": "Mg(OH)Br", "space_group": "Pnma", "share_of_atoms": 0.113, "formation_energy_eV_per_atom": -1.866, "structure_is_by_analogy": true}, {"formula": "C", "share_of_atoms": 0.113}, {"formula": "MgBr2·H2O", "space_group": "Pnma", "share_of_atoms": 0.085, "formation_energy_eV_per_atom": -1.439, "structure_is_by_analogy": true}], "energy_above_that_mixture_meV_per_atom": 104}, "structure": {"cell": {"a": 10.158, "c": 15.146}, "sites": [["Mg", "8g", 0.094, 0.1272, 0.9264], ["H", "8g", 0.0331, 0.1937, 0.5676], ["H", "8g", 0.0728, 0.611, 0.6358], ["H", "8g", 0.0693, 0.744, 0.7117], ["H", "8g", 0.0894, 0.6904, 0.1895], ["H", "8g", 0.0983, 0.1101, 0.414], ["H", "8g", 0.1139, 0.7659, 0.5118], ["H", "8g", 0.1069, 0.2586, 0.3038], ["H", "8g", 0.1426, 0.8205, 0.323], ["H", "8g", 0.1566, 0.6503, 0.3474], ["H", "8g", 0.2005, 0.7552, 0.8311], ["C", "8g", 0.0737, 0.8021, 0.5742], ["C", "8g", 0.1091, 0.71, 0.6487], ["C", "8g", 0.1913, 0.6993, 0.2117], ["C", "8g", 0.1983, 0.7312, 0.3088], ["O", "2a", 0, 0, 0], ["O", "8g", 0.1973, 0.2492, 0.8418], ["Br", "4e", 0, 0, 0.2102], ["Br", "8g", 0.0484, 0.6884, 0.9961]], "relaxed_in": "r²SCAN+rVV10", "before_relaxation": {"source": "a measured one from the Crystallography Open Database", "space_group": "I-4", "cell": {"a": 10.463, "c": 15.276}, "sites": [["Mg", "8g", 0.0929, 0.1235, 0.9264], ["H", "8g", 0.0113, 0.1953, 0.5696], ["H", "8g", 0.0805, 0.6241, 0.6375], ["H", "8g", 0.0826, 0.7427, 0.7038], ["H", "8g", 0.0953, 0.6932, 0.1953], ["H", "8g", 0.1161, 0.1177, 0.4152], ["H", "8g", 0.1164, 0.7655, 0.5185], ["H", "8g", 0.121, 0.2701, 0.3005], ["H", "8g", 0.1507, 0.8126, 0.3204], ["H", "8g", 0.157, 0.6629, 0.3415], ["H", "8g", 0.2141, 0.7587, 0.8244], ["C", "8g", 0.082, 0.7988, 0.5736], ["C", "8g", 0.1182, 0.7094, 0.6482], ["C", "8g", 0.1864, 0.7032, 0.2113], ["C", "8g", 0.1958, 0.7326, 0.3079], ["O", "2a", 0, 0, 0], ["O", "8g", 0.1974, 0.2433, 0.8436], ["Br", "4e", 0, 0, 0.2089], ["Br", "8g", 0.0448, 0.6961, 0.9953]]}}, "measured": ["Measured at 173 K: a = 10.463 Å and c = 15.276 Å (Vitze et al., Acta Crystallographica E, 2011; COD 2232153). The relaxed volume is 6.5% smaller. In the measured cell, the relaxed fractional coordinates put every atom but H within 0.10 Å of its measured place, and every H within 0.24 Å. A measured place of H is often rough, above all where it was found with X-rays, which hardly see H and put it too near the atom that it is bonded to."], "notes_on_the_results": {"notes": ["DFT reaches this structure both by itself and after a learned potential has taken the relaxation's first steps. No distortion of lower symmetry was looked for, except any that an order of spins or orbitals brings, so the crystal may be unstable against one.", "Its volume ends 7% smaller than in the measured structure from which it began. The calculation leaves out thermal and zero-point expansion.", "Through its 2 O and 3 Br, Mg shares edges with 3 Mg. That count leaves out C.", "The strongest bonds, judged by their lengths, form separate Mg₄H₄₀C₁₆O₅Br₆ groups, and the shortest contact between those is H–H at 2.29 Å. Between atoms other than H it is C–C at 3.78 Å.", "The formation energy is relative to hcp Mg, H₂ molecules, graphite, O₂ molecules and solid Br₂.", "No moments survive from a start with parallel spins.", "The band gap is direct, at Γ."]}, "run_times": {"relaxation_and_ground_state": ["The learned potential PET-MAD, first guess at the structure, which DFT may not use (71 atoms): 35 s on 4 vCPUs (AMD EPYC).", "r²SCAN+rVV10 single point, 2 runs (71 atoms, 16 k-points, spin-polarised): 10 to 29 s each on 16 vCPUs.", "r²SCAN+rVV10 relaxation, 3 runs (71 atoms): from 15 s (2×2×2 k-mesh, 7 steps) to 25 s (16 k-points, 10 steps) on 16 vCPUs (AMD EPYC), summing to 58 s.", "r²SCAN+rVV10 single point with band energies, 4 runs (71 atoms, 16 k-points): from 8 s (bands at 4 k-points) to 25 s (bands at 14 k-points) on 16 vCPUs, summing to 55 s.", "Together these used 43 vCPU-minutes."]}}